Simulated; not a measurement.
{"formula": "TlIn5I6", "space_group": "C2/m", "property": "relaxed structure and formation energy", "method": {"name": "r²SCAN+rVV10", "program": "our DFT code"}, "notes": ["A learned potential took the relaxation's first steps, and DFT finished it. No distortion of lower symmetry was looked for, except any that an order of spins or orbitals brings, so the crystal may be unstable against one.", "The values with spin–orbit coupling rest on a further run, with no atom moved. All the others leave it out. In our tests on six compounds, our DFT code and VASP differed by 0.01 eV per atom on average in the coupling's effect on the formation energy.", "The hull is built from a list of measured and predicted phases of these elements, in the same method. Most of those were relaxed by a learned potential and then loosely by DFT, which in a few left the potential's cell as it was.", "Without spin–orbit coupling, which lowers free atoms of Tl, Pb, Bi and Po, the cohesive energy is too high.", "A label such as In1 counts that element's sites, in the structure's order.", "The formation energy is relative to hcp Tl, fcc In and solid I₂.", "Our list of phases has no other structure of this formula, so none was compared.", "Without spin–orbit coupling, the gap in r²SCAN+rVV10 of a halide of Tl or Pb is typically about 10% too narrow."], "values": {"formation_energy_eV_per_atom": -0.5, "energy_above_hull_meV_per_atom": 55, "cohesive_energy_eV_per_atom": 2.53, "band_gap_eV": 1.33, "gap_is_direct": true, "least_direct_gap_eV": 1.33, "density_g_per_cm3": 5.2, "volume_Å3_per_atom": 40.95, "magnetic_order": "none", "formation_energy_with_spin_orbit_eV_per_atom": -0.473, "band_gap_with_spin_orbit_eV": 1.24, "least_direct_gap_with_spin_orbit_eV": 1.24, "dimensions_of_bonding": 3, "is_polar": false, "nearest_neighbours_Å": {"In–I": 3.43, "Tl–I": 3.46}, "neighbours": {"Tl": "6 I (2 at 3.46 and 4 at 3.47 Å) [TlI₆ octahedron]", "In1": "6 I (2 at 3.43 and 4 at 3.45 Å) [InI₆ octahedron]", "In2": "6 I (4 at 3.44 and 2 at 3.45 Å) [InI₆ octahedron]", "In3": "6 I (4 at 3.44 and 2 at 3.45 Å) [InI₆ octahedron]", "I1": "5 In (1 at 3.43 and 4 at 3.44 Å) and 1 Tl at 3.46 Å", "I2": "5 In (2 at 3.44 and 3 at 3.45 Å) and 1 Tl at 3.47 Å"}, "lowest_mixture_of_other_formulas": [{"formula": "InI", "space_group": "Cmcm", "share_of_atoms": 0.833, "formation_energy_eV_per_atom": -0.522, "structure_is_from": "the Materials Project"}, {"formula": "TlI", "space_group": "Cmcm", "share_of_atoms": 0.167, "formation_energy_eV_per_atom": -0.724, "structure_is_from": "the Materials Project"}], "energy_above_that_mixture_meV_per_atom": 55}, "structure": {"cell": {"a": 8.444, "b": 14.62, "c": 8.442, "beta": 109.46}, "sites": [["Tl", "2a", 0, 0, 0], ["In", "2d", 0, 0.5, 0.5], ["In", "4g", 0, 0.3328, 0], ["In", "4h", 0, 0.1653, 0.5], ["I", "4i", 0.2525, 0, 0.7503], ["I", "8j", 0.2483, 0.3323, 0.7483]], "relaxed_in": "r²SCAN+rVV10", "before_relaxation": {"source": "a calculated one from the Alexandria database", "space_group": "C2/m", "cell": {"a": 8.624, "b": 14.893, "c": 8.605, "beta": 109.4}, "sites": [["Tl", "2a", 0, 0, 0], ["In", "2d", 0, 0.5, 0.5], ["In", "4g", 0, 0.333, 0], ["In", "4h", 0, 0.1654, 0.5], ["I", "4i", 0.2524, 0, 0.7497], ["I", "8j", 0.2484, 0.3322, 0.7483]]}}, "notes_on_the_results": {"notes": ["Through its 6 I, Tl shares edges with 12 In, and corners with 6 In. Through their 6 I, In1 and In3 each share edges with 2 Tl and 10 In, and corners with 2 Tl and 4 In (In–I–In 179°). Through its 6 I, In2 shares edges with 3 Tl and 9 In, and corners with 6 In (In–I–In 179°).", "The relaxed crystal is itself among the listed phases, one from Alexandria.", "No moments survive from a start with parallel spins.", "The band gap is direct, at the zone-boundary point k = (0, 1, 0). The conduction bands are as low at Γ, to within 0.01 eV. Here k is in the reciprocal axes of the conventional cell."], "on_the_method": {"known_error": "On compounds with a large volume per atom in our tests, it missed measured formation enthalpies by 0.06 eV per atom and volumes by 1.7% on average. Its competing phases and elements may have used any of our builds. Put on one zero, their energies agreed within 0.13 meV per atom in nine of ten, but about one magnetic run in fifty ended in another state."}}, "run_times": {"relaxation_and_ground_state": ["The learned potential PET-MAD, first guess at the structure, which DFT may not use (12 atoms): 13 s on 4 vCPUs (AMD EPYC).", "Our DFT code, r²SCAN+rVV10 single point, 2 runs (12 atoms): 11 s (16 k-points) and 29 s (3×3×3 k-mesh, spin-polarised) on 4 vCPUs (Intel Xeon).", "Our DFT code, r²SCAN+rVV10 relaxation, 2 runs (12 atoms): 7 s (3×3×3 k-mesh, 6 steps) and 22 s (84 k-points, 2 steps) on 16 vCPUs.", "Our DFT code, r²SCAN+rVV10 single point with band energies, 2 runs (12 atoms, 3×3×3 k-mesh): 10 s (bands at 17 k-points) and 12 s (bands at 51 k-points) on 16 vCPUs (Intel Xeon).", "Our DFT code, r²SCAN+rVV10+SOC single point with band energies (12 atoms, 16 k-points, bands at 8 k-points): 27 s on 16 vCPUs (Intel Xeon).", "Together these used 24 vCPU-minutes."]}}